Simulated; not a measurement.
{"formula": "Ca2Nb2O7", "space_group": "Fd-3m", "property": "surface energy and band edges", "of": {"face": "(1 1 0)", "terminations": ["2 O, with CaNb at 0.42 Å beneath it as cut", "CaNbO3, with 2 O at 1.42 Å beneath it as cut"]}, "method": {"name": "r²SCAN on a slab", "program": "dft"}, "notes": ["The cut breaks 10.4 Ca–O (2.26 to 2.65 Å) and 7.8 Nb–O (1.97 Å) bonds per nm², for the two new faces together.", "The slab's two sides differ, so its energy and stress are their means, and any pair of numbers is in the order of the terminations.", "The slab is bare and stoichiometric. A learned potential (PET-OMat) chose its cut.", "The remaining notes are on the crystal's structure and ground state.", "A real form can lie above another if it is made at high pressure or temperature. DFT can also misrank two forms, as r²SCAN puts rutile above anatase, and hcp Co above bcc.", "The gap in r²SCAN is typically 20 to 30% too narrow, by our tests."], "caution": "Some of these results are doubtful; see the notes after them.", "structure": {"origin_choice": 2, "cell": {"a": 10.435}, "sites": [["Ca", "16c", 0, 0, 0], ["Nb", "16d", 0.5, 0.5, 0.5], ["O", "8a", 0.125, 0.125, 0.125], ["O", "48f", 0.4325, 0.125, 0.125]], "relaxed_in": "r²SCAN", "starting_structure": "a calculated one from the Materials Project", "slab": {"atoms": 110, "thickness_A": 18.4, "surface_cell": {"a": 7.38, "b": 10.43, "gamma": 90.0}}}, "values": {"mean_surface_energy_J_per_m2": null, "ionisation_energy_eV": null, "electron_affinity_eV": null}, "ground_state": {"method": "r²SCAN", "program": "dft", "energy_above_hull_meV_per_atom": 40, "magnetic_order": "none"}, "notes_on_the_results": {"notes": ["As cut, the slab has an electric field inside, from a polar cut or from charge that passes between its sides, and it wasn't relaxed. Another termination of this face needn't have one. Such a field tilts a slab's levels, and makes its energy depend on its thickness. So its figures are unreliable, and none is given as a value.", "The remaining notes are on the crystal's structure and ground state.", "The crystal lies 40 meV per atom above another structure of this formula, in space group Pna2_1."], "on_the_method": {"known_error": "None applies, since it gives no value."}}, "run_times": {"this_property": ["The learned potential PET-OMat, first guess at the structure, which DFT may not use (22 atoms): 10 s on 4 vCPUs (Intel Xeon).", "The learned potential PET-OMat, screening and relaxations of candidate slabs, 6 runs (at most 128 atoms): from 1.9 min (1 face) to 7.7 min (7 faces) on 16 vCPUs, summing to 23 min.", "r²SCAN single point, 21 runs: from 22 s (22 atoms, 99 k-points) to 22 min (176 atoms, 32 k-points, cell with vacuum) on 16 vCPUs, summing to 1.9 h.", "r²SCAN single point, 5 runs: from 16 s (22 atoms, 45 k-points) to 30 s (22 atoms, 44 k-points) on 4 vCPUs, summing to 2.0 min.", "r²SCAN single point with band energies (22 atoms, 3×3×3 k-mesh, bands at 1 k-point): 7 s on 4 vCPUs (AMD EPYC).", "HSE06 single point (22 atoms, 3×3×3 k-mesh): 15 s on 16 vCPUs (AMD EPYC).", "Together these used 37 vCPU-hours.", "These runs were for 7 cuts of its faces together."]}}